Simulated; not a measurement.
{"formula": "Ba2SrYO4", "space_group": "P2/m", "property": "orbital make-up of the electronic states", "method": {"name": "r²SCAN, with Löwdin's projections of the states", "program": "our DFT code", "known_error": "In our tests on 61 crystals, our DFT code and VASP agreed within 0.05 eV on a centre and 1 point on a share nine times in ten, but another choice of orbitals often changes a share by 10 to 60% of itself, and typically moves a centre by 0.1 eV, or by 0.3 for an early metal's d and 0.7 for a metal's p."}, "notes": ["Our DFT code projects the states on free atoms' orbitals, made orthogonal by Löwdin's method, and our own script averages over energy, so counts and shares are approximate.", "A shell's centre is the mean energy of the middle 80% of its filled states, over all its element's atoms, and its marks are the means around their 10% and 90% points. Its count includes its share of the bonds, so a formally empty shell has one too.", "What a shell has below the lowest energy that is counted, as in the 2s bands of N, O and F, is left out, so its count can be short.", "Energies are from the Fermi level, and states are counted down to −12 eV, or −17 for Ba 5p. A shell may have gaps between its marks, so its centre is a mean and needn't be a level. Weight in a distant band can pull a mark far out, and the centre too.", "Densities of states are of both spins, and are converged to about 5%, except beside narrow peaks and in dips. Those at the Fermi level are averaged over about 0.1 eV, so beside a steep edge they take in its tail.", "The rest of the states lies in shells that aren't named, such as most elements' outer s, or in no orbital, as between the atoms. Most metals' empty p shells aren't projected on, so their neighbours' counts and shares take in part of that weight.", "The empty d shells of Ba and Sr are projected on for the shares, and not for the counts.", "The d shells of Ba, Sr and Y are wide enough to take in part of the neighbours' states, so their weight in the filled states and at the Fermi level can be too high.", "These states are calculated without spin–orbit coupling, which would split Ba 5p."], "values": {"filled_shells": {"Ba 5p": {"electrons_per_atom": 5.8, "centre_eV": -14.22, "lower_mark_eV": -15.1, "upper_mark_eV": -13.3}, "Y 4d": {"electrons_per_atom": 1.3, "centre_eV": -4.71, "lower_mark_eV": -5.5, "upper_mark_eV": -1.6}, "O 2p": {"electrons_per_atom": 5.2, "centre_eV": -4.48, "lower_mark_eV": -5.3, "upper_mark_eV": -3.8}}, "states_at_the_fermi_level_per_eV_per_atom": 0.22, "mean_states_per_eV_per_atom_in_ranges_from_the_fermi_level": {"−1.5 to 0 eV": 0.083, "−0.3 to 0 eV": 0.21, "0 to 0.3 eV": 0.25, "0 to 1.5 eV": 0.27}, "shares_at_the_fermi_level_percent": {"Ba 5d": 74, "Y 4d": 9, "Sr 4d": 7, "O 2p": 6, "the rest": 4}, "states_at_the_fermi_level_per_eV_per_atom_of_its_element": {"Ba 5d": 0.66, "Sr 4d": 0.13, "Y 4d": 0.16, "O 2p": 0.025}}, "structure": {"cell": {"a": 6.32, "b": 3.61, "c": 6.581, "beta": 108.51}, "sites": [["Ba", "1a", 0, 0, 0], ["Ba", "1e", 0.5, 0.5, 0], ["Sr", "1f", 0, 0.5, 0.5], ["Y", "1g", 0.5, 0, 0.5], ["O", "2m", 0.2634, 0, 0.708], ["O", "2n", 0.2866, 0.5, 0.2994]], "relaxed_in": "r²SCAN", "starting_structure": "a calculated one from the Alexandria database"}, "ground_state": {"method": "r²SCAN", "program": "our DFT code", "energy_above_hull_meV_per_atom": 78, "magnetic_order": "none"}, "notes_on_the_results": {"notes": ["Within 1.5 eV of the Fermi level the density of states, per eV and atom and averaged over about 0.1 eV, is highest (0.38) at +0.95 eV. Unaveraged, it is under 0.002, as in a gap or a very light band, from about −3.39 to −1.04 eV."]}, "run_times": {"this_property": ["Our DFT code, r²SCAN single point with density of states, 2 runs (8 atoms, 360 k-points, 2,178-point k-mesh for the density of states): 41 to 43 s each on 16 vCPUs (Intel Xeon).", "Of these, the runs added for the analysis of the shells (methods run: r²SCAN) used 11 vCPU-minutes.", "Of these, the runs added for the analysis of the Fermi level (methods run: r²SCAN) used 11 vCPU-minutes.", "A calculation may also rest on runs that weren't added for it."]}}